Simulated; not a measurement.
{"formula": "Au2InGaSe4", "space_group": "I-4", "property": "lattice thermal conductivity", "of": {"temperature_K": 300}, "method": {"name": "harmonic phonons by finite displacements in r²SCAN+rVV10", "program": "Our DFT code for the forces and phonopy 4.13 for the interpolation, with our own scripts for the force constants and sums", "known_error": "In our tests of r²SCAN, 11 of 136 crystals with a measured structure had an imaginary mode, and in 7 crystals whose lowest mode was at 20i to 73i cm⁻¹, VASP's lay within 9 cm⁻¹ of it."}, "notes": ["The electrons are smeared by 0.15 eV, which weakens any anomaly that comes from the Fermi surface.", "In a metal an imaginary mode can depend on the functional: in our test on a compound without moments, one of about 70i cm⁻¹ in r²SCAN was a real 75 in PBEsol.", "The k-points can move a metal's low modes far: in our tests a denser mesh raised one by half in one metal, and made a large imaginary one real in another.", "The values leave out spin–orbit coupling."], "caution": "Some of these results are doubtful; see the notes after them.", "structure": {"cell": {"a": 5.954, "c": 11.577}, "sites": [["Au", "2a", 0, 0, 0], ["Au", "2c", 0, 0.5, 0.25], ["In", "2b", 0, 0, 0.5], ["Ga", "2d", 0, 0.5, 0.75], ["Se", "8g", 0.2359, 0.2607, 0.8687]], "relaxed_in": "r²SCAN+rVV10", "starting_structure": "a calculated one from the Alexandria database"}, "values": {"conductivity_W_per_m_K": null}, "ground_state": {"method": "r²SCAN+rVV10", "program": "our DFT code", "energy_above_hull_meV_per_atom": 114, "magnetic_order": "none"}, "notes_on_the_results": {"notes": ["No conductivity was calculated, since the Boltzmann equation needs every phonon to be real.", "The imaginary modes weren't calculated again with more k-points, although too few can make one where the bands are steep.", "There are imaginary modes at 4 of the 4 wavevectors that were calculated. The lowest calculated mode is 28i cm⁻¹ at Γ. It has 77% of its kinetic energy on Au and 17% on Se, and moves the atoms mostly perpendicular to c. Au moves furthest. So the crystal, as calculated, would distort at 0 K, unless zero-point motion prevents it. Heat can make such a structure stable, which harmonic phonons can't show.", "The remaining notes are on the crystal's structure and ground state.", "The ground state's bands, in r²SCAN+rVV10, touch or overlap only slightly, and that functional can close a real gap."]}, "run_times": {"this_property": ["Our DFT code, r²SCAN+rVV10 single point, 59 runs: from 9 s (8 atoms, 576 k-points) to 2.6 min (16 atoms, 288 k-points) on 16 vCPUs, summing to 72 min.", "phonopy, phonon spectrum and thermal properties from given force constants (8 atoms): 2 s on 4 vCPUs (Intel Xeon).", "phonopy, phonon density of states from given force constants (8 atoms): 1 s on 4 vCPUs (Intel Xeon).", "Together these used 19 vCPU-hours."]}}